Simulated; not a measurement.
{"formula": "ZnMn2O4", "space_group": "I4_1/amd", "property": "the electronic and static permittivities, Born charges and optical vibrations at Γ", "method": {"name": "the dielectric response, starting from the crystal as relaxed in r²SCAN+D4", "program": "our DFT code", "run_in": "r²SCAN+D4, with HSE06's ε∞", "as_run": ["Our DFT code calculated the vibrations at Γ and the Born charges in r²SCAN+D4, from the forces and the Berry phases with atoms moved, for the relaxed crystal, in its magnetic order and averaged over that order's domains. Perturbation theory here doesn't take that functional with spin, so the electronic permittivity is HSE06's, on the same structure. In our tests HSE06's electronic permittivity was 5% below the measured one in MnO, and 7 to 25% below PBEsol+U's in four oxides."], "by_quantity": ["birefringence: HSE06, on the structure from r²SCAN+D4, of the electrons alone, at long wavelengths; in size", "electronic permittivity: HSE06, on the structure from r²SCAN+D4", "refractive index: HSE06, on the structure from r²SCAN+D4, of the electrons alone, at long wavelengths"], "in_general": "Perturbation theory gives the electronic permittivity and, except in most magnets, the Born charges. Where it can't take the ground state's functional, another stands in. Harmonic vibrations give the ions' part. Against measurements, r²SCAN's electronic permittivity was typically 5% off (HSE06's 2%), at worst 31% high or 66% low, and the top frequency 3%. Across 120 crystals, r²SCAN's static permittivity was typically 4% off below 20, and 21% above. Our DFT code gives the electrons' response and force constants. A repeat uses VASP. Our own scripts take slopes where runs give only forces or Berry phases, impose symmetry and sum rules, find the modes, and apply Gonze and Lee's formulas."}, "notes": ["Our DFT code calculated the vibrations at Γ and the Born charges in r²SCAN+D4, from the forces and the Berry phases with atoms moved, for the relaxed crystal, in its magnetic order and averaged over that order's domains. Perturbation theory here doesn't take that functional with spin, so the electronic permittivity is HSE06's, on the same structure. In our tests HSE06's electronic permittivity was 5% below the measured one in MnO, and 7 to 25% below PBEsol+U's in four oxides."], "structure": {"origin_choice": 2, "cell": {"a": 5.705, "c": 9.436}, "sites": [["Zn", "4a", 0, 0.75, 0.125], ["Mn", "8d", 0, 0, 0.5], ["O", "16h", 0, 0.025, 0.2523]], "relaxed_in": "r²SCAN+D4", "starting_structure": "a measured one from the Crystallography Open Database"}, "values": {"electronic_permittivity": "4.46 (in HSE06, on the structure from r²SCAN+D4)", "static_permittivity": 11.6, "refractive_index": "2.112 (in HSE06, on the structure from r²SCAN+D4)", "birefringence": "0.256 (in HSE06, on the structure from r²SCAN+D4)", "lowest_optical_vibration_at_Γ_in_cm⁻¹": "123 (in r²SCAN+D4)", "highest_vibration_at_Γ_without_the_longitudinal_shift_in_cm⁻¹": "670 (in r²SCAN+D4)", "highest_vibration_at_Γ_with_the_longitudinal_shift_in_cm⁻¹": 734}, "notes_on_the_results": {"notes": ["Electronic permittivity ε∞, with the ions held: 4.81 in the plane of a and b and 3.76 along c, with a mean of 4.46. Well below the gap and above the vibrations, the mean gives a refractive index of 2.112, and the birefringence is 0.256, with the lower index for a field along c.", "Born charges in e, as means over directions: Zn +2.39, Mn +3.05 (principal values +2.21, +2.26 and +4.68), O −2.12 (principal values −2.60, −2.16 and −1.61).", "Static permittivity, with the ions free and the cell held: 11.1 in the plane of a and b and 12.6 along c, with a mean of 11.6. Of the 7.11 that the ions add to the mean, 2.53 comes from the vibration at 261 cm⁻¹ (kinetic energy 73% O and 17% Mn), 2.52 from that at 496 cm⁻¹ (67% O and 33% Mn) and 0.68 from that at 228 cm⁻¹ (51% O, 31% Mn and 18% Zn). The lowest vibration that adds 0.1 or more is at 123 cm⁻¹ (74% Mn, 15% O and 11% Zn), and adds 0.13. The polar vibrations' mean frequency, weighted by what each adds and taken over inverse squares, is 277 cm⁻¹.", "Optical vibrations at Γ, without the longitudinal shift, run from 123 to 670 cm⁻¹, and number 39. The lowest one's kinetic energy is 74% Mn, 15% O and 11% Zn, and the highest one's 100% O. With the field that a long polar wave brings, the highest frequency in any direction is 734 cm⁻¹, and that vibration's kinetic energy is 70% O and 28% Mn.", "For comparison, the crystal was relaxed again and calculated wholly in PBEsol, with a U of 3.9 eV on Mn, without dispersion forces. Its volume there is 1.3% smaller. That gives a mean electronic permittivity of 5.69 and a static one of 11.7, with the lowest vibration at 125 cm⁻¹."]}, "run_times": {"this_calculation": ["Our DFT code, r²SCAN+D4 finite-difference Γ-point phonons with their ground state (14 atoms, 5×5×5 k-mesh, spin-polarised): 7.7 min on 16 vCPUs (Intel Xeon).", "Our DFT code, r²SCAN+D4 single point with Berry-phase polarisation (14 atoms, 5×5×5 k-mesh, spin-polarised): 1.7 min on 4 vCPUs (Intel Xeon).", "Our DFT code, r²SCAN+D4 single point with Berry-phase polarisation, 11 runs (14 atoms, 5×5×5 k-mesh, spin-polarised): 31 to 85 s each on 16 vCPUs, summing to 8.3 min.", "Our DFT code, HSE06 single point (14 atoms, 3×3×3 k-mesh, spin-polarised): 17 s on 16 vCPUs (AMD EPYC).", "Our DFT code, HSE06 DFPT permittivity and Born charges with their ground state (14 atoms, 3×3×3 k-mesh, spin-polarised): 4.0 min on 16 vCPUs (AMD EPYC).", "Our DFT code, PBEsol+U single point, 4 runs (14 atoms, spin-polarised): from 9 s (32 k-points, light settings) to 13 s (4×4×4 k-mesh) on 4 vCPUs (Intel Xeon), summing to 47 s.", "Our DFT code, PBEsol+U single point (14 atoms, 245 k-points, spin-polarised): 9 s on 16 vCPUs (AMD EPYC).", "Our DFT code, PBEsol+U search for the lowest filling of the orbitals, 2 runs (14 atoms, 16 k-points, spin-polarised, light settings): 7 to 9 s each on 4 vCPUs (Intel Xeon).", "Our DFT code, PBEsol+U relaxation (14 atoms, 4×4×4 k-mesh, spin-polarised, 7 steps): 7 s on 16 vCPUs (AMD EPYC).", "Our DFT code, PBEsol+U single point with band energies, 3 runs (14 atoms, 245 k-points, spin-polarised): from 7 s (bands at 30 k-points) to 11 s (bands at 66 k-points) on 16 vCPUs (AMD EPYC), summing to 28 s.", "Our DFT code, PBEsol+U DFPT Γ-point phonons, permittivity and Born charges with their ground state (14 atoms, 144 k-points, 288-point k-mesh for the field's response in a reduced basis, spin-polarised): 9.2 min on 16 vCPUs (AMD EPYC).", "Together these used 8.2 vCPU-hours."]}}